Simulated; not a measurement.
{"formula": "Tl3Bi2NpSe6", "space_group": "C2/m", "property": "Bader charges", "method": {"name": "r²SCAN+rVV10, with Bader's analysis of the density", "program": "our DFT code", "known_error": "In our tests on over 100 crystals, our DFT code's and VASP's mean charges of an element differed by 0.01 e in the median, and by about 0.3 e at most, in perchlorates, where our DFT code's match a calculation with all the electrons."}, "notes": ["A Bader charge is not an oxidation state: in a salt it's usually smaller, and in an alloy it also counts how the atoms share the space.", "Our own script averages the atoms' charges, and gives any maximum of the density on a bond between two like atoms of a non-metal or metalloid to those atoms.", "The values leave out spin–orbit coupling.", "The remaining notes are on the crystal's structure and ground state.", "A partly filled 5f shell has several states in r²SCAN, and a calculation can end in one that is up to 0.1 eV per atom above the lowest, with another gap and another ranking of the magnetic orders.", "The ground state's moments on neptunium are the spins alone, without the orbital moments that spin–orbit coupling brings. The real moments on neptunium, and their order, may be quite different, or they may vanish.", "r²SCAN puts the filled 5f levels of neptunium too high and the empty ones too low, so the real gap may be much wider than r²SCAN's.", "The ground state's band edges weren't searched for again with spin–orbit coupling, so its gap with that may be too wide. The ground state's two gaps alone don't show whether spin–orbit coupling has inverted the bands.", "With spin–orbit coupling a gap in r²SCAN+rVV10 is usually too narrow, unless the bands are inverted, so it needn't be nearer the real one than the gap without.", "r²SCAN+rVV10 can choose the wrong magnetic order, or give one to a crystal that really has none."], "caution": "The crystal's structure or ground state is in some doubt; see the notes after the results.", "values": {"mean_charges_e": {"Tl": 0.55, "Bi": 1.14, "Np": 1.78, "Se": -0.96}, "mean_basin_volumes_Å3": {"Tl": 30.7, "Bi": 24.0, "Np": 22.4, "Se": 32.4}}, "structure": {"cell": {"a": 7.354, "b": 12.735, "c": 8.007, "beta": 107.86}, "sites": [["Tl", "2a", 0, 0, 0], ["Tl", "4g", 0, 0.334, 0], ["Bi", "4h", 0, 0.1664, 0.5], ["Np", "2d", 0, 0.5, 0.5], ["Se", "4i", 0.2394, 0, 0.7149], ["Se", "8j", 0.2385, 0.3338, 0.7167]], "relaxed_in": "r²SCAN+rVV10", "starting_structure": "a calculated one from the Alexandria database"}, "ground_state": {"method": "r²SCAN+rVV10", "program": "our DFT code", "energy_above_hull_meV_per_atom": 3, "magnetic_order": "antiferromagnetic", "kind_of_order_is_decided_in_this_method": false}, "notes_on_the_results": {"notes": ["The remaining notes are on the crystal's structure and ground state.", "The magnetic order is undecided, since the orders that were compared may have ended in different structures or states."]}, "run_times": {"this_property": ["Our DFT code, r²SCAN+rVV10 single point with Bader charges (24 atoms, 72 k-points, spin-polarised): 1.8 min on 16 vCPUs (AMD EPYC)."]}}